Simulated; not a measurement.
{"material": "amorphous Si₇₅B₁₆Zr₉ oxynitride with 25% N", "family": "silicate glasses and oxynitrides", "design": {"base": "Si", "second": "B", "second_percent": 16, "third": "Zr", "third_percent": 9, "fourth": null, "fourth_percent": 0, "nitrogen": 25}, "nominal_atomic_percent": {"B": 5.91, "N": 15.76, "O": 47.29, "Si": 27.71, "Zr": 3.33}, "method": "One cell of this glass, which learned potentials quenched from the melt and DFT then relaxed. One cell's values scatter about the glass's. Springs kept the hot anions from pairing. So fast a quench leaves more disorder than a real glass has, and the composition may really crystallise or unmix. VASP then calculated the cells in r²SCAN+rVV10 at one k-point, without spin. A cell counts as relaxed if no force is over 0.15 eV/Å. A learned potential proposes how the ions follow a strain or a field, and directions in which it slides are pinned. That can leave one cell's modulus a fifth too high. The moduli are Voigt's averages, an upper bound. Neighbours are counted within 1.32 times the cation's usual distance to its three nearest anions, and their means are over the cations. The mean bond length averages each kind of bond's median. The formation energy is from the elements' crystals and molecules, whose runs had their own cutoff and k-meshes, with no correction. The electrons' responses are plain r²SCAN's. The spectrum is of independent electrons on a finer mesh, with the empty bands raised by HSE06's shift. Tauc's line is fitted where α is 30,000 to 200,000 per cm, and no gap is given where it ends well below the cells' lowest transitions. The index is at 633 nm, from ε∞ in a finite field, with that spectrum's dispersion.", "check_against_measurements": {"summary": "Against measurements on dense films and bulk glasses of oxides and oxynitrides, this method's mean error, and its root-mean-square error in a change, were: density 1% low and 5% (45 cases); Young's modulus 18% low and 21% (29 cases); index 1% high and 3% (34 cases); dielectric constant κ 3% low and 37% (76 cases); Tauc gap 13% low and 23% (31 cases, and 1 with no value). Over amorphous materials of all sorts, they were 1% high and 2% for 50 bond lengths, and 1% high and 13% for 53 coordination numbers. No formation energy or thermal conductivity was compared.", "properties": {"density": {"bar": "met", "least_change_taken_as_resolved": "12%"}, "Young's modulus": {"bar": "missed, with an error in a change of 21% (23% among films), against a bar of 11% and 64% for predicting no change", "least_change_taken_as_resolved": "26%"}, "refractive index": {"bar": "missed, with an error in a change of 4.1% among films, against a bar of 3.5% and 19% for predicting no change", "least_change_taken_as_resolved": "7%"}, "dielectric constant κ": {"bar": "missed, with an error in a change of 37% (45% among films), against a bar of 15% and 90% for predicting no change", "least_change_taken_as_resolved": "45%"}, "Tauc gap": {"bar": "missed, with an error in a change of 23%, against a bar of 9% and 39% for predicting no change", "least_change_taken_as_resolved": "26%"}, "mean bond length": {"bar": "missed, with an error in a change of 2.7% among films, against a bar of 2% and 22% for predicting no change", "least_change_taken_as_resolved": "4%"}, "mean coordination number": {"bar": "missed, with an error in a change of 13% (15% among films), against a bar of 10% and 69% for predicting no change", "least_change_taken_as_resolved": "17%"}}}, "caution": "Some of these results are doubtful; see the notes after them.", "atoms_in_the_cell": {"B": 6, "N": 16, "O": 49, "Si": 28, "Zr": 4}, "density_g_per_cm3": 2.877, "youngs_modulus_gpa": 110.953, "mean_coordination": 4.053, "mean_bond_length_angstrom": 1.697, "formation_energy_ev_per_atom": -2.45, "bulk_modulus_gpa": 80.188, "shear_modulus_gpa": 43.703, "failures": [], "structure_from_the_learned_potential": {"cubic_cell_side_angstrom": 10.886, "positions_angstrom": {"B": [[2.434, 2.232, 9.01], [7.807, 7.619, 7.395], [1.278, 2.807, 0.375], [7.704, 9.96, 4.005], [6.068, 0.263, 10.733], [8.038, 1.571, 0.258]], "N": [[8.65, 6.71, 8.152], [3.655, 5.64, 7.945], [2.357, 2.217, 10.51], [2.205, 3.288, 8.075], [4.751, 0.744, 10.422], [5.102, 7.812, 9.524], [7.601, 10.549, 5.289], [0.453, 5.527, 8.296], [10.368, 10.485, 1.47], [0.645, 9.006, 10.64], [2.889, 0.942, 8.429], [2.121, 4.632, 5.845], [2.985, 9.357, 3.342], [9.793, 4.748, 6.299], [3.084, 10.752, 5.915], [0.941, 9.742, 7.728]], "O": [[7.659, 7.358, 6.073], [1.172, 5.523, 3.244], [1.123, 2.45, 1.723], [8.104, 10.648, 2.886], [3.344, 0.348, 1.613], [3.243, 3.849, 3.47], [7.942, 4.688, 4.365], [9.054, 4.666, 9.675], [4.233, 5.78, 2.083], [4.289, 2.93, 1.322], [10.294, 2.937, 8.394], [6.855, 1.031, 0.643], [1.032, 6.302, 0.578], [5.404, 2.199, 8.396], [7.272, 8.656, 3.816], [2.817, 8.207, 0.799], [1.494, 0.493, 3.562], [7.154, 8.664, 7.962], [10.816, 0.669, 9.322], [9.761, 5.925, 1.89], [0.964, 9.291, 5.112], [6.391, 1.562, 6.211], [0.866, 1.321, 6.545], [4.576, 3.554, 6.388], [5.341, 8.656, 5.64], [5.918, 6.398, 4.455], [1.994, 7.383, 6.76], [10.407, 7.564, 6.52], [6.59, 10.045, 10.136], [5.163, 9.137, 1.681], [5.107, 0.099, 3.688], [0.55, 7.985, 2.446], [5.865, 4.082, 3.028], [8.777, 2.408, 5.47], [0.909, 3.109, 4.28], [8.895, 8.232, 1.119], [0.409, 3.71, 10.688], [10.076, 1.477, 3.403], [5.192, 10.373, 8.021], [8.783, 0.872, 7.486], [7.674, 6.396, 10.812], [4.404, 5.644, 10.55], [2.21, 7.329, 9.292], [6.365, 5.443, 8.804], [8.913, 1.835, 1.246], [7.233, 6.3, 2.319], [8.356, 1.782, 9.831], [7.179, 3.884, 6.853], [9.412, 9.549, 9.695]], "Si": [[4.283, 10.141, 2.575], [9.865, 9.28, 0.396], [8.031, 1.066, 6.041], [4.88, 6.145, 9.105], [8.441, 6.69, 1.327], [0.082, 9.92, 9.187], [6.533, 7.796, 4.989], [10.604, 4.298, 9.349], [3.702, 1.611, 0.573], [7.888, 5.77, 9.333], [6.731, 5.339, 3.54], [2.226, 10.198, 4.576], [9.531, 1.505, 8.77], [8.412, 3.997, 5.739], [1.956, 0.27, 7.149], [0.422, 6.408, 2.112], [1.644, 7.61, 10.726], [4.382, 4.192, 2.367], [5.9, 2.911, 7.023], [3.253, 4.226, 7.065], [0.715, 1.897, 3.203], [1.943, 4.442, 4.185], [9.301, 0.627, 2.278], [5.963, 9.114, 8.943], [2.077, 6.363, 8.02], [4.537, 0.827, 8.755], [10.005, 6.14, 7.236], [0.842, 8.495, 6.517]], "Zr": [[5.284, 10.595, 5.622], [1.456, 9.662, 1.885], [4.672, 7.298, 0.832], [0.603, 3.31, 6.58]]}}, "structure_relaxed_by_dft": {"cubic_cell_side_angstrom": 10.869, "positions_angstrom": {"B": [[2.417, 2.229, 8.994], [7.798, 7.607, 7.378], [1.274, 2.818, 0.377], [7.696, 9.934, 3.997], [6.058, 0.267, 10.717], [8.028, 1.589, 0.27]], "N": [[8.629, 6.694, 8.139], [3.642, 5.632, 7.925], [2.346, 2.223, 10.492], [2.2, 3.28, 8.054], [4.736, 0.737, 10.41], [5.104, 7.797, 9.519], [7.615, 10.512, 5.287], [0.451, 5.538, 8.294], [10.351, 10.475, 1.461], [0.622, 8.972, 10.615], [2.878, 0.936, 8.419], [2.118, 4.634, 5.84], [2.979, 9.343, 3.328], [9.794, 4.742, 6.281], [3.081, 10.728, 5.907], [0.931, 9.721, 7.71]], "O": [[7.646, 7.332, 6.057], [1.165, 5.502, 3.232], [1.122, 2.461, 1.727], [8.085, 10.63, 2.877], [3.339, 0.363, 1.619], [3.239, 3.835, 3.461], [7.931, 4.663, 4.352], [9.035, 4.653, 9.645], [4.23, 5.781, 2.088], [4.278, 2.935, 1.307], [10.292, 2.934, 8.381], [6.841, 1.046, 0.639], [1.043, 6.289, 0.578], [5.393, 2.196, 8.385], [7.248, 8.63, 3.798], [2.818, 8.201, 0.801], [1.502, 0.504, 3.559], [7.145, 8.658, 7.936], [10.819, 0.673, 9.318], [9.739, 5.905, 1.879], [0.953, 9.286, 5.092], [6.404, 1.555, 6.206], [0.853, 1.31, 6.537], [4.583, 3.546, 6.37], [5.333, 8.64, 5.631], [5.896, 6.367, 4.453], [1.987, 7.377, 6.731], [10.375, 7.558, 6.509], [6.588, 10.037, 10.112], [5.166, 9.153, 1.659], [5.098, 0.098, 3.7], [0.537, 7.967, 2.444], [5.856, 4.058, 3.016], [8.793, 2.399, 5.481], [0.917, 3.105, 4.28], [8.868, 8.22, 1.12], [0.4, 3.714, 10.676], [10.064, 1.466, 3.417], [5.181, 10.354, 8.003], [8.784, 0.857, 7.487], [7.655, 6.381, 10.795], [4.364, 5.64, 10.538], [2.214, 7.342, 9.268], [6.339, 5.419, 8.8], [8.898, 1.852, 1.265], [7.212, 6.282, 2.318], [8.36, 1.795, 9.826], [7.188, 3.874, 6.85], [9.385, 9.549, 9.672]], "Si": [[4.279, 10.135, 2.573], [9.831, 9.271, 0.389], [8.043, 1.049, 6.036], [4.855, 6.134, 9.091], [8.419, 6.677, 1.326], [0.083, 9.904, 9.172], [6.518, 7.77, 4.977], [10.593, 4.304, 9.333], [3.687, 1.615, 0.568], [7.864, 5.752, 9.316], [6.715, 5.315, 3.537], [2.224, 10.187, 4.564], [9.53, 1.507, 8.764], [8.415, 3.987, 5.729], [1.951, 0.262, 7.14], [0.417, 6.39, 2.107], [1.649, 7.6, 10.706], [4.374, 4.186, 2.357], [5.904, 2.905, 7.015], [3.25, 4.211, 7.048], [0.714, 1.898, 3.198], [1.95, 4.441, 4.184], [9.286, 0.63, 2.283], [5.961, 9.1, 8.925], [2.072, 6.365, 8.0], [4.525, 0.823, 8.746], [9.988, 6.13, 7.225], [0.828, 8.486, 6.494]], "Zr": [[5.274, 10.579, 5.632], [1.449, 9.636, 1.874], [4.689, 7.297, 0.839], [0.596, 3.294, 6.553]]}}, "notes_on_the_results": {"known_limit": "Over the 6 cells of amorphous Si₇₅B₁₆Zr₉ oxynitride with 25% N, 3 of the 36 B atoms have only two neighbours. The learned potential's fast quench often leaves such atoms, so boron's coordination here, and the properties that depend on it, needn't be a real glass's."}, "run_times": ["melt and quench on the learned potential PET-MAD-S 1.6 (with VASP's single points, to correct its pressure), 6 runs (100 to 103 atoms): 4,434 to 6,835 s each on 4 vCPUs (AMD EPYC).", "r²SCAN+rVV10 relaxation in VASP, 6 runs (100 to 103 atoms): 289 to 398 s each on 16 vCPUs (AMD EPYC).", "r²SCAN response to a field in VASP, 4 runs (100 to 103 atoms): 878 to 1,930 s each on 16 vCPUs (AMD EPYC, Intel Xeon).", "r²SCAN+rVV10 force constants in VASP, 4 runs (100 to 103 atoms): 470 to 841 s each on 16 vCPUs (AMD EPYC, Intel Xeon).", "r²SCAN+rVV10 elastic constants in VASP, 5 runs (100 to 103 atoms): 698 to 1,059 s each on 16 vCPUs (AMD EPYC, Intel Xeon).", "HSE06 levels in VASP, 4 runs (100 to 103 atoms): 146 to 189 s each on 16 vCPUs (AMD EPYC, Intel Xeon).", "r²SCAN optical spectrum in VASP, 4 runs (100 to 103 atoms): 426 to 662 s each on 16 vCPUs (AMD EPYC, Intel Xeon).", "r²SCAN response to a field in VASP (again, by damped steps, as the Born charges had missed their sum rule) (100 atoms): 1,940 s on 16 vCPUs (AMD EPYC).", "r²SCAN+rVV10 elastic constants in VASP, with no result: 684 s on 16 vCPUs (Intel Xeon)."]}